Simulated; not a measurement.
{"formula": "Cs4CeTh3S8", "space_group": "R-3m", "property": "magnetic ground state among collinear orders", "method": {"name": "r²SCAN+rVV10", "program": "dft", "known_error": "On compounds of Ce, Yb and the actinides in our tests, it told rightly whether a magnet has a net moment or is an antiferromagnet in 29 of 41, and gave moments to 30 of 43 that have no magnetic order. Its competing phases and elements may have used any of our builds. Put on one zero, their energies agreed within 0.13 meV per atom in nine of ten, but about one magnetic run in fifty ended in another state."}, "notes": ["The moments are spins alone, and a site's is that within a sphere whose radius is about 0.4 of its atom's shortest bond.", "The polarisation is averaged over about 0.1 eV.", "r²SCAN leaves the 4f electron of trivalent Ce at the Fermi level, which can make an insulator a metal. A partly filled 4f shell has several states in r²SCAN, and a calculation can end in one that is up to 0.1 eV per atom above the lowest.", "r²SCAN+rVV10 can give a metal moments that are too large, or that the real one lacks, and can choose the wrong order.", "The moment on Ce is the spin alone, without the orbital moment, which opposes the spin and is usually larger."], "caution": "Some of these results are doubtful; see the notes after them.", "structure": {"cell": {"a": 8.327, "c": 24.261}, "sites": [["Cs", "3a", 0, 0, 0], ["Cs", "9e", 0.5, 0, 0], ["Ce", "3b", 0, 0, 0.5], ["Th", "9d", 0.5, 0, 0.5], ["S", "6c", 0, 0, 0.2306], ["S", "18h", 0.1635, 0.8365, 0.1028]], "relaxed_in": "r²SCAN+rVV10", "starting_structure": "a calculated one from the Alexandria database"}, "values": {"magnetic_order": "ferromagnetic", "kind_of_order_is_decided_in_this_method": false, "net_moment_μB_per_formula_unit": 1.54, "magnetisation_T": 0.037, "site_moments_μB": {"Ce": 1.07, "Th": 0.03}, "spin_polarisation_at_fermi_level_percent": 22, "list_of_orders": [{"order": "parallel spins", "energy_meV_per_magnetic_atom": 0}, {"order": "spins opposed in 1/3 of the Ce–Ce pairs at 8.33 Å and 1/3 at 9.41 Å", "energy_meV_per_magnetic_atom": 1.3}, {"order": "spins opposed in 2/3 of the Ce–Ce pairs at 8.33 Å and 1/3 at 9.41 Å", "energy_meV_per_magnetic_atom": 3.2}, {"order": "spins opposed in none of the Ce–Ce pairs at 8.33 Å and all at 9.41 Å", "energy_meV_per_magnetic_atom": 8.4}]}, "ground_state": {"method": "r²SCAN+rVV10", "program": "dft", "energy_above_hull_meV_per_atom": 43}, "notes_on_the_results": {"notes": ["By their coarse meshes of k-points, the list's energies can be several meV off.", "The magnetic order is undecided, since the lowest states are too close to rank with confidence. One of them has opposed spins and no net moment, and the values are for another.", "This is the lowest state found from eight collinear starts. The list's distances and energies, per Ce, are from rougher runs with fewer k-points, on the structure relaxed from parallel spins. An order that turns over less often, as with two layers up and two down, or unevenly, as with one spin in four, lies closer to parallel spins, at +1.3 meV per Ce in the rougher runs, but isn't counted as the best other state. The list leaves out further states, from +41 up.", "Its bands and formation energy have no values with spin–orbit coupling, since the further runs for that didn't find the crystal's magnetic state again.", "The sizes of their spin moments in μB with the coupling, and in brackets without it, are: Ce 1.09 (1.11), net 1.98 (2.04) per formula unit."]}}